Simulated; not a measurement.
{"formula": "Ag2SnGeS4", "space_group": "Ama2", "property": "elastic stiffness", "method": {"name": "r²SCAN, from the stresses under small strains with the atoms relaxed, at 0 K", "program": "dft", "known_error": "In our tests of r²SCAN on semiconductors and insulators without moments, the bulk modulus was typically 6% from the measured one (167 crystals), and the shear modulus 4%, mostly too high (57)."}, "notes": ["The values leave out spin–orbit coupling.", "The remaining notes are on the crystal's structure and ground state.", "r²SCAN puts Cu's and Ag's filled d levels too high, so such a compound's gap is typically 0.6 to 1.1 eV too narrow, and can close."], "caution": "Some of these results are doubtful; see the notes after them.", "structure": {"cell": {"a": 10.062, "b": 10.316, "c": 7.076}, "sites": [["Ag", "8c", 0.0923, 0.1215, 0], ["Sn", "4a", 0, 0, 0.4885], ["Ge", "4b", 0.25, 0.3051, 0.4172], ["S", "4b", 0.25, 0.1204, 0.5774], ["S", "4b", 0.25, 0.4626, 0.6288], ["S", "8c", 0.0644, 0.312, 0.2408]], "relaxed_in": "r²SCAN", "starting_structure": "a calculated one from the Open Quantum Materials Database"}, "values": {"bulk_modulus_GPa": null, "shear_modulus_GPa": null, "young_modulus_GPa": null, "poisson_ratio": null, "elastically_stable": null, "elastic_constants_GPa": null, "density_g_per_cm3": 4.84}, "ground_state": {"method": "r²SCAN", "program": "dft", "energy_above_hull_meV_per_atom": 15, "magnetic_order": "none"}, "notes_on_the_results": {"notes": ["A strain of about 1% moves atoms by up to 0.18 Å, too far for the stresses to be taken as linear in it, so there are no reliable elastic constants. The crystal is very soft along that motion, or unstable. Atoms of the site Sn move furthest, one of them roughly along [110], under the strain ε₂ = +1%, ε₅ = −1.5% (x along a and y in the plane of a and b).", "A linear fit to the stresses all the same gives, in GPa, C₁₁ = 71.6, C₁₂ = 18.1, C₁₃ = 19.8, C₂₂ = 61.2, C₂₃ = 25.7, C₃₃ = 34.8, C₄₄ = 18.2, C₅₅ = 3.6, C₆₆ = 17.0 (atoms relaxed under strains of about 1%, x along a and y in the plane of a and b). Hill's mean of those gives a bulk modulus of 31.5 GPa and a shear modulus of 11.9 GPa. These numbers may be far off, and don't count as results."]}, "run_times": {"this_property": ["r²SCAN relaxation in a fixed cell for the elastic constants, 6 runs (16 atoms, 48 k-points): from 19 s (8 steps) to 30 s (7 steps) on 16 vCPUs (AMD EPYC), summing to 2.5 min."]}}